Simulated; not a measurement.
{"formula": "Ga7AlP8", "space_group": "F-43m", "property": "point defect", "of": {"defect": "Si on Ga's site", "site": ["Ga", "4a", 0, 0, 0]}, "method": {"name": "r²SCAN supercell at one k-point, searched from several starting structures in PBEsol, corrected for its size, and set against HSE06's band edges", "program": "VASP 6.6.1, with our DFT code for the band edges and the permittivity, and pydefect 0.10.1 for the correction", "known_error": "Twenty donors' levels were 0.15 eV from measured ones on average, but the seven deeper than 0.1 eV were 0.4 off and the worst 1.4; formation energies were 0.5 eV off for Schottky and Frenkel pairs, nearly all in halides, and a like calculation of neutral oxygen vacancies was 0.8 eV off."}, "notes": ["A DX centre isn't ruled out, since the search has missed that deep state of charge −1 in other such donors. Only the nearest neighbours are listed, so longer bonds may be left out.", "The remaining notes are on the crystal's structure and ground state.", "The gap in r²SCAN is typically 20 to 30% too narrow, by our tests."], "caution": "Some of these results are doubtful; see the notes after them.", "structure": {"cell": {"a": 10.912}, "sites": [["Ga", "4a", 0, 0, 0], ["Ga", "24g", 0.0001, 0.25, 0.25], ["Al", "4b", 0.5, 0.5, 0.5], ["P", "16e", 0.375, 0.375, 0.375], ["P", "16e", 0.875, 0.875, 0.875]], "relaxed_in": "r²SCAN", "starting_structure": "an ordered model of a disordered alloy, made by putting other elements into a structure from the Materials Project or the Crystallography Open Database and relaxing it with the learned potential PET-OMat"}, "values": {"host_band_gap_eV": 2.27, "stable_charges": [1, 0], "transition_levels": [{"charges": "+1/0", "above_valence_band_eV": 2.23, "below_conduction_band_eV": 0.04, "kind": "shallow donor"}], "formation_energy_with_fermi_level_at_valence_band_top_eV": {"+1": -0.95, "0": 1.28, "-1": 3.75}, "formation_energy_with_fermi_level_in_mid_gap_eV": 0.18, "growth_for_these_energies": {"favours_the_defect": "most", "chemical_potentials_from_elements_at_0_K_eV": {"Si": 0.0, "Ga": -0.69}, "in_equilibrium_with": ["solid AlP from the Materials Project", "solid SiP from the Materials Project"]}}, "ground_state": {"method": "r²SCAN", "program": "our DFT code", "energy_above_hull_meV_per_atom": 2, "magnetic_order": "none"}, "notes_on_the_results": {"notes": ["Charges from +1 to −1 were calculated, in a supercell of 64 atoms whose images lie 10.9 Å apart. There, at one mean-value k-point, away from Γ, VASP relaxed ten defect structures with PBEsol, and then, with r²SCAN, the best at each charge that the defect held. A relaxation stops, often at its first step in the second functional, once it is predicted to gain under 4 meV more in the first or 8 meV in the second, and that gain is counted. One that runs out of steps may have up to 50 meV left. The size correction (after Kumagai and Oba) uses a static permittivity of 11.2. Of two sites it is on the one that is lowest at a charge of +1, by 0.02 eV in PBEsol. Its other charges were started only there, and on another site its levels may differ.", "Aligned by the mean electrostatic potential, HSE06's valence-band top lies 0.26 eV below r²SCAN's, and its conduction-band bottom 0.14 eV above r²SCAN's, whose gap is 1.87 eV with the supercell's settings. Unless it is said below, a deep level stays put while those edges move, so its depth changes by that edge's shift.", "The level (+1/0) is shallow: no deeper state of its electron was found by a search that began in PBEsol, and a hydrogen-like model with a calculated band mass of 0.34 free-electron masses binds it by roughly 0.037 eV. No negative state was found to be stable in the gap (though the crossing (+1/−1) lies only 0.08 eV inside the conduction band).", "At a charge of +1, it has 4 P at 2.28 Å, where Ga had 4 P at 2.36 Å.", "At a charge of −1 it or the atoms near it can rearrange, but the best such structure that was found misses being stable by 0.20 eV where it comes nearest: it has 3 P at 2.27 Å, where Ga had 4 P at 2.36 Å, and lies 1.2 Å off the site.", "These energies put the crystal 2 meV per atom above its competing phases of other formulas, which is within the functional's error, so it is taken as level with them, which narrows the chemical potentials' range or fixes them.", "With the Fermi level less than 0.95 eV above the valence-band top its energy is below zero, so it would form until it had pushed the Fermi level back."]}, "run_times": {"this_property": ["Our DFT code, r²SCAN single point (16 atoms, 3×3×3 k-mesh): 6 s on 4 vCPUs (AMD EPYC).", "Our DFT code, HSE06 single point with band energies (16 atoms, 3×3×3 k-mesh, bands at 2 k-points): 29 s on 16 vCPUs (AMD EPYC).", "Our DFT code, r²SCAN single point with band energies (16 atoms, 4×4×4 k-mesh, bands at 4 k-points): 12 s on 4 vCPUs (AMD EPYC).", "Our DFT code, r²SCAN DFPT Γ-point phonons, permittivity and Born charges with their ground state (16 atoms, 4×4×4 k-mesh, 4×4×4 k-mesh for the density and further k-points of its own for the field's response): 49 s on 16 vCPUs (AMD EPYC).", "pydefect, finite-size charge corrections, 9 runs: 2 to 3 s each on 4 vCPUs, summing to 19 s.", "Its runs, timed or not, include those on the perfect crystal, and any on an element, but not those behind its hull of competing phases."]}}